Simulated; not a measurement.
{"formula": "TbAl2Si2", "space_group": "P-3m1", "property": "surface energy and work function", "of": {"face": "(1 0 -1 1)", "termination": "Al, with Si at 0.75 Å beneath it as cut"}, "method": {"name": "r²SCAN on a slab", "program": "our DFT code", "known_error": "In our r²SCAN tests, work functions were 0.2 eV too low on average and up to 0.7 (37 faces of 16 crystals), and five elements' mean surface energies within 21% of measurement; compounds' are untested."}, "notes": ["The surface stress is rough: in our test on one face of a metal, it went from 0.8 to 1.9 N/m with the mesh and the thickness.", "The cut breaks 12.7 Tb–Al (3.38 Å), 6.3 Al–Si (2.49 Å) and 6.3 Tb–Si (2.97 Å) bonds per nm², besides 3.2 Al–Al (3.06 Å) contacts, for the two new faces together.", "The slab is bare and stoichiometric. A learned potential (PET-OMat) chose its cut and starting positions, from which r²SCAN relaxed it. A reconstruction may have been missed, and no other thickness was tried.", "The remaining notes are on the crystal's structure and ground state.", "Tb is calculated as trivalent, with its 4f electrons held in the core, so their moment and levels are left out. Its PAW file is pslibrary's, regenerated with an added f projector that was set by agreement with VASP."], "values": {"surface_energy_J_per_m2": 0.87, "work_function_eV": 3.5, "tensile_surface_stress_averaged_over_directions_N_per_m": 0.2, "outer_atoms_move_out_from_slab_middle_A": {"Al": -0.43}}, "structure": {"cell": {"a": 4.178, "c": 6.629}, "sites": [["Tb", "1a", 0, 0, 0], ["Al", "2d", "1/3", "2/3", 0.3578], ["Si", "2d", "1/3", "2/3", 0.7382]], "relaxed_in": "r²SCAN", "starting_structure": "a measured one from the Crystallography Open Database", "slab": {"atoms": 25, "thickness_A": 15.9, "surface_cell": {"a": 4.18, "b": 7.84, "gamma": 74.5}}}, "ground_state": {"method": "r²SCAN", "program": "our DFT code", "energy_above_hull_meV_per_atom": 0, "magnetic_order_without_4f_moments": "none"}, "run_times": {"this_property": ["The learned potential PET-OMat, first guess at the structure, which DFT may not use (5 atoms): 9 s on 4 vCPUs (AMD EPYC).", "The learned potential PET-OMat, screening and relaxations of candidate slabs, 3 runs (at most 112 atoms): from 27 s (1 face) to 2.4 min (12 faces) on 16 vCPUs (AMD EPYC), summing to 3.5 min.", "Our DFT code, r²SCAN relaxation in a fixed cell, 4 runs (cell with vacuum): from 6 s (10 atoms, 81 k-points, 5 steps) to 39 s (40 atoms, 25 k-points, 5 steps) on 16 vCPUs, summing to 1.8 min.", "Our DFT code, r²SCAN single point, 4 runs: from 14 s (5 atoms, 1,690 k-points) to 52 s (5 atoms, 2,106 k-points) on 4 vCPUs (AMD EPYC), summing to 2.2 min.", "Our DFT code, r²SCAN single point, 4 runs: from 16 s (10 atoms, 882 k-points) to 45 s (40 atoms, 49 k-points, cell with vacuum) on 16 vCPUs (AMD EPYC), summing to 1.8 min.", "Together these used 2.0 vCPU-hours.", "These runs were for 4 cuts of its faces together."]}}